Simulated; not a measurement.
{"formula": "InCrMo2O8", "space_group": "P-3m1", "property": "band gap and magnetic moments under pressure", "method": {"name": "r²SCAN+U (U = 1 eV on Cr and 2.7 eV on Mo), from cells of slightly less and more volume with the shape and atoms relaxed, at 0 K", "program": "dft", "known_error": "In our tests of r²SCAN on nine mostly stiff crystals without moments, the gap's dE/d ln V was on average 1.0 eV from the measured one and its dE/dP 7 meV per GPa, though a soft crystal's error per GPa can be many times that, and those tests say nothing of a magnet's slopes."}, "notes": ["The remaining notes are on the crystal's structure and ground state.", "In our tests on oxides, the gap in r²SCAN with a U missed measured ones by 0.5 eV on average, and was about as often too wide as too narrow.", "r²SCAN+U can choose the wrong magnetic order, or give one to a crystal that really has none."], "caution": "Some of these results are doubtful; see the notes after them.", "structure": {"cell": {"a": 5.669, "c": 7.193}, "sites": [["In", "1a", 0, 0, 0], ["Cr", "1b", 0, 0, 0.5], ["Mo", "2d", "1/3", "2/3", 0.2629], ["O", "2d", "1/3", "2/3", 0.0234], ["O", "6i", 0.1608, 0.8392, 0.3389]], "relaxed_in": "r²SCAN+U (U = 1 eV on Cr and 2.7 eV on Mo)", "starting_structure": "a calculated one from the Open Quantum Materials Database"}, "values": {"gap_slope_with_pressure_meV_per_GPa": -181, "gap_slope_with_log_volume_eV": 6.3, "least_direct_gap_slope_with_log_volume_eV": 5.97, "log_moment_slope_with_log_volume": 0.05, "hydrostatic_bulk_modulus_GPa": 34.8}, "ground_state": {"method": "r²SCAN+U", "program": "dft", "energy_above_hull_meV_per_atom": 168, "band_gap_eV": 2.67, "magnetic_order": "antiferromagnetic"}, "notes_on_the_results": {"notes": ["With 2% less and more volume (steps of 0.02 in ln V), and the shape and atoms relaxed, in the same magnetic order, the pressure changes by +0.76 and −0.63 GPa, which is a bulk modulus of 34.8 GPa. Each 1% of volume changes a by 0.10% and c by 0.81%.", "The r²SCAN+U gap changes by −138 meV when squeezed and by +114 meV when stretched, so dE/d ln V is 6.30 eV and dE/dP is −181.1 meV per GPa.", "The least direct gap changes by −134 meV when squeezed and by +105 meV when stretched, so its dE/d ln V is 5.97 eV and its dE/dP is −171.4 meV per GPa.", "The integral of the spin density's size, which is 0.26 μB per atom, changes by −0.10% when squeezed and by +0.10% when stretched, so d ln m/d ln V is 0.05.", "Its elastic constants didn't settle whether the structure is mechanically stable, and these results are for it with its symmetry kept."]}, "run_times": {"this_property": ["r²SCAN+U relaxation in a fixed cell, 7 runs (24 atoms, 108 k-points, spin-polarised): from 32 s (2 steps) to 71 s (7 steps) on 16 vCPUs (AMD EPYC), summing to 6.0 min.", "r²SCAN+U single point with band energies, 3 runs (24 atoms, 108 k-points, bands at 50 k-points, spin-polarised): 25 to 28 s each on 16 vCPUs (AMD EPYC), summing to 80 s.", "Together these used 2.0 vCPU-hours."]}}